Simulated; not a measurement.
{"formula": "BaAu2SnS4", "space_group": "C222_1", "property": "point defect", "of": {"defect": "Ba vacancy"}, "method": {"name": "r²SCAN+rVV10 supercell at one k-point, searched from several starting structures in PBEsol, corrected for its size, and set against HSE06's band edges", "program": "VASP 6.6.1, with our DFT code for the band edges and the permittivity, and pydefect 0.10.1 for the correction", "known_error": "This sort of defect wasn't checked systematically, but donors' levels deeper than 0.1 eV were 0.4 eV from measured ones on average, and anion vacancies' 0.6 eV; formation energies were 0.5 eV off for Schottky and Frenkel pairs, nearly all in halides, and a like calculation of neutral oxygen vacancies was 0.8 eV off."}, "notes": ["Charges from +2 to −2 were calculated, in a supercell of 48 atoms whose images lie 11.0 Å apart. There, at one mean-value k-point, away from Γ, VASP relaxed 30 defect structures with PBEsol, and then, with r²SCAN+rVV10, the best at each charge that the defect held. A relaxation stops, often at its first step in the second functional, once it is predicted to gain under 4 meV more in the first or 8 meV in the second, and that gain is counted. One that runs out of steps may have up to 50 meV left. The size correction (after Kumagai and Oba) uses a static permittivity of 9.9 to 13.0 by axis.", "Only the nearest neighbours are listed, so longer bonds may be left out."], "caution": "Some of these results are doubtful; see the notes after them.", "structure": {"cell": {"a": 6.709, "b": 10.991, "c": 10.955}, "sites": [["Ba", "4b", 0, 0.2201, 0.25], ["Au", "8c", 0.003, 0.0932, 0.5971], ["Sn", "4a", 0.499, 0, 0], ["S", "8c", 0.2152, 0.3222, 0.0055], ["S", "8c", 0.2137, 0.4885, 0.3202]], "relaxed_in": "r²SCAN+rVV10", "starting_structure": "a calculated one from the Open Quantum Materials Database"}, "values": {"host_band_gap_eV": 1.48, "stable_charges": [0, -1, -2], "transition_levels": [{"charges": "0/-1", "above_valence_band_eV": 0.05, "below_conduction_band_eV": 1.43, "kind": "shallow acceptor"}, {"charges": "-1/-2", "above_valence_band_eV": 0.2, "below_conduction_band_eV": 1.28, "kind": "shallow acceptor"}], "formation_energy_with_fermi_level_at_valence_band_top_eV": {"0": 2.15, "-1": 2.2, "-2": 2.4}, "formation_energy_with_fermi_level_in_mid_gap_eV": 0.92, "growth_for_these_energies": {"favours_the_defect": "most", "chemical_potentials_from_elements_at_0_K_eV": {"Ba": -5.21}, "in_equilibrium_with": ["solid AuS from our own calculations", "solid SnS₂ from the Materials Project"]}, "opposite_growth": {"chemical_potentials_from_elements_at_0_K_eV": {"Ba": -4.82}, "in_equilibrium_with": ["elemental Au", "solid Ba₂SnS₄ from the Materials Project"], "adds_to_formation_energy_eV": 0.39}}, "ground_state": {"method": "r²SCAN+rVV10", "program": "our DFT code", "energy_above_hull_meV_per_atom": 0, "magnetic_order": "none"}, "notes_on_the_results": {"notes": ["Aligned by the mean electrostatic potential, HSE06's valence-band top lies 0.28 eV below r²SCAN+rVV10's, and its conduction-band bottom 0.22 eV above r²SCAN+rVV10's, whose gap is 0.98 eV with the supercell's settings. These values leave out spin–orbit coupling, which narrows the ground state's gap by 0.08 eV. Unless it is said below, a deep level stays put while those edges move, so its depth changes by that edge's shift.", "The level (0/−1) is shallow: no deeper state of its hole was found by a search that began in PBEsol, and a hydrogen-like model with a calculated band mass of 0.49 free-electron masses binds it by roughly 0.05 eV. The level (−1/−2) is shallow: no deeper state of its hole was found by a search that began in PBEsol, and a hydrogen-like model with a calculated band mass of 0.49 free-electron masses binds it by roughly 0.2 eV.", "At a charge of −2, its 8 nearest S (at first 3.24 to 3.42 Å away) move about 0.05 Å outwards, and its 2 nearest Au (at first 3.83 Å away) move by under 0.05 Å on average.", "At a charge of 0 it or the atoms near it can rearrange, but the best such structure that was found misses being stable by 0.67 eV where it comes nearest: one S atom nearby moves 1.6 Å towards the site, and then has 1 S at 2.16 Å, 1 Au at 2.35 Å and 1 Sn at 2.62 Å.", "At a charge of +2 and 0 at least one starting structure didn't settle, or rearranged the whole cell, and is left out. At a charge of 0 or above, the vacancy's holes can bond the anions around it in many ways. So further starting structures brought those anions together, or moved one towards the empty site. The most promising new structures, if any, were also relaxed in r²SCAN+rVV10, and count where it finds them clearly lower. A still lower one isn't ruled out.", "With the Fermi level at the valence-band top, the formation energy is 3.84 eV at a charge of +2. By these runs that charge is never stable, and in a larger cell the defect may not keep it.", "With the Fermi level less than 0.28 eV below the conduction-band bottom its energy is below zero, so it would form until it had pushed the Fermi level back.", "The remaining notes are on the crystal's structure and ground state.", "At its size, the gap in r²SCAN+rVV10 is typically 20 to 40% too narrow, by our tests, and can be under half the real one."]}, "run_times": {"this_property": ["Our DFT code, r²SCAN single point, 2 runs (16 atoms): 16 s (32 k-points) and 35 s (108 k-points) on 4 vCPUs (AMD EPYC).", "Our DFT code, r²SCAN single point with band energies (16 atoms, 32 k-points, bands at 54 k-points): 18 s on 16 vCPUs (AMD EPYC).", "Our DFT code, r²SCAN single point with band energies, 2 runs (16 atoms): 30 s (63 k-points, bands at 4 k-points) and 47 s (32 k-points, bands at 8 k-points) on 4 vCPUs.", "Our DFT code, HSE06 single point with band energies (16 atoms, 63 k-points, bands at 1 k-point): 1.9 min on 32 vCPUs (AMD EPYC).", "Our DFT code, r²SCAN DFPT Γ-point phonons, permittivity and Born charges with their ground state (16 atoms, 75 k-points, further k-points of its own for the field's response): 2.8 min on 16 vCPUs (AMD EPYC).", "pydefect, finite-size charge corrections, 17 runs: 2 to 4 s each on 4 vCPUs (Intel Xeon), summing to 47 s.", "Its runs, timed or not, include those on the perfect crystal, and any on an element, but not those behind its hull of competing phases."]}}